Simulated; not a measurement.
{"formula": "YI3", "space_group": "R-3", "property": "electronic permittivity and Born charges", "method": {"name": "HSE06 perturbation theory, with the ions held, on the structure from r²SCAN+rVV10", "program": "dft", "known_error": "In our tests of HSE06 on 19 crystals without moments, the electronic permittivity was typically 2% from the measured one, and at worst 35% too low."}, "notes": ["The indices and the reflectance, at normal incidence, hold well below the gap and above the vibrations, and the polarisability is by Clausius and Mossotti's relation. A single permittivity is a mean over directions, and the single index and the reflectance follow from the mean electronic permittivity. The principal indices are listed lowest first, and the birefringence is their spread.", "Tensors have x along a and y in the plane of a and b, and a Born tensor is that of the atom at its site's listed position, with a row for each direction of the field.", "The structure's stability wasn't tested in HSE06.", "The values leave out spin–orbit coupling.", "The remaining notes are on the crystal's structure and ground state.", "The gap of a halide in r²SCAN+rVV10 is typically 25 to 35% too narrow, by our tests.", "With spin–orbit coupling a gap in r²SCAN+rVV10 is usually too narrow, so it needn't be nearer the real one than the gap without."], "values": {"electronic_permittivity": 4.02, "refractive_index": 2.0, "principal_refractive_indices": [1.943, 2.035, 2.035], "birefringence": 0.092, "reflectance_below_the_gap": 0.112, "electronic_polarisability_Å3_per_formula_unit": 20.2, "electronic_permittivity_tensor": [[4.14, 0, 0], [0, 4.14, 0], [0, 0, 3.77]], "born_charges_e": [{"site": "Y", "mean": 3.36, "tensor": [[3.8, 0, 0], [0, 3.8, 0], [0, 0, 2.48]]}, {"site": "I", "mean": -1.12, "tensor": [[-1.56, -0.49, 0.17], [-0.49, -0.97, -0.29], [0.19, -0.3, -0.83]]}]}, "structure": {"cell": {"a": 7.493, "c": 20.812}, "sites": [["Y", "6c", 0, 0, 0.1663], ["I", "18f", 0.0009, 0.3423, 0.4158]], "relaxed_in": "r²SCAN+rVV10", "starting_structure": "a measured one from the Crystallography Open Database"}, "ground_state": {"method": "r²SCAN+rVV10", "program": "dft", "energy_above_hull_meV_per_atom": 0, "magnetic_order": "none"}, "run_times": {"this_property": ["HSE06 single point (8 atoms, 2×2×2 k-mesh): 5 s on 16 vCPUs (Intel Xeon).", "HSE06 DFPT permittivity and Born charges with their ground state (8 atoms, 2×2×2 k-mesh, further k-points of its own for the field's response): 75 s on 16 vCPUs (Intel Xeon).", "Together these used 21 vCPU-minutes."]}}